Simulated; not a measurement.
{"formula": "CsRb2CuO2", "space_group": "I4/mmm", "property": "relaxed structure and formation energy", "method": {"name": "r²SCAN+rVV10", "program": "dft"}, "notes": ["A learned potential took the relaxation's first steps, and DFT finished it. No distortion of lower symmetry was looked for, except any that an order of spins or orbitals brings, so the crystal may be unstable against one.", "The hull is built from a list of measured and predicted phases of these elements, in the same method. Most of those were relaxed by a learned potential and then loosely by DFT, which in a few left the potential's cell as it was.", "In our tests the cohesive energies of 22 transition metals missed by 0.4 eV per atom on average, and a compound carries its elements' errors in proportion.", "The formation energy is relative to bcc Cs, bcc Rb, fcc Cu and O₂ molecules.", "Our list of phases has no other structure of this formula, so none was compared.", "r²SCAN binds monovalent Cu in oxides too weakly against divalent Cu and the metal, by about 0.1 eV for each Cu atom in our test against measurement. So it makes Cu₂O unstable against CuO and Cu, though the real one is stable.", "r²SCAN+rVV10 puts Cu's and Ag's filled d levels too high, so such a compound's gap is typically 0.8 to 1.5 eV too narrow, and can close."], "structure": {"cell": {"a": 5.003, "c": 11.862}, "sites": [["Cs", "2a", 0, 0, 0], ["Rb", "4d", 0, 0.5, 0.25], ["Cu", "2b", 0, 0, 0.5], ["O", "4e", 0, 0, 0.3501]], "relaxed_in": "r²SCAN+rVV10", "before_relaxation": {"source": "a calculated one, made by putting other elements into a structure from the Materials Project or the Crystallography Open Database and relaxing it with the learned potential PET-OMat", "space_group": "I4mm", "cell": {"a": 5.077, "c": 12.275}, "sites": [["Cs", "2a", 0, 0, 0], ["Rb", "4b", 0, 0.5, 0.2423], ["Cu", "2a", 0, 0, 0.4893], ["O", "2a", 0, 0, 0.3421], ["O", "2a", 0, 0, 0.6367]]}}, "values": {"formation_energy_eV_per_atom": -1.149, "energy_above_hull_meV_per_atom": 35, "cohesive_energy_eV_per_atom": 3.19, "band_gap_eV": 1.66, "gap_is_direct": true, "least_direct_gap_eV": 1.66, "density_g_per_cm3": 4.47, "volume_Å3_per_atom": 24.74, "magnetic_order": "none", "dimensions_of_bonding": 3, "is_polar": false, "nearest_neighbours_Å": {"Cu–O": 1.78, "Rb–O": 2.77, "Cs–Cu": 3.54}, "neighbours": {"Cs": "4 Cu at 3.54 Å and 8 Rb at 3.88 Å", "Rb": "4 O at 2.77 Å, 4 Rb at 3.54 Å, 4 Cs at 3.88 Å and 4 Cu at 3.88 Å", "Cu": "2 O at 1.78 Å (180° apart) and 4 Cs at 3.54 Å", "O": "1 Cu at 1.78 Å and 4 Rb at 2.77 Å [OCuRb₄ square pyramid]"}, "lowest_mixture_of_other_formulas": [{"formula": "Rb3CuO2", "space_group": "P2_1/c", "share_of_atoms": 0.667, "formation_energy_eV_per_atom": -1.174, "structure_is_from": "the Materials Project"}, {"formula": "Cs3CuO2", "space_group": "P2_1/c", "share_of_atoms": 0.333, "formation_energy_eV_per_atom": -1.205, "structure_is_by_analogy": true}], "energy_above_that_mixture_meV_per_atom": 35}, "notes_on_the_results": {"notes": ["The crystal's relaxation began in space group I4mm with 6 atoms in the primitive cell, and ended within 0.03 Å of the higher symmetry of space group I4/mmm.", "No moments survive from a start with parallel spins.", "The band gap is direct, at Γ."], "on_the_method": {"known_error": "On compounds with a large volume per atom in our tests, it missed measured formation enthalpies by 0.06 eV per atom and volumes by 1.7% on average. Its competing phases and elements may have used any of our builds. Put on one zero, their energies agreed within 0.13 meV per atom in nine of ten, but about one magnetic run in fifty ended in another state."}}, "run_times": {"relaxation_and_ground_state": ["r²SCAN+rVV10 single point (6 atoms, 75 k-points, spin-polarised): 18 s on 4 vCPUs (Intel Xeon).", "r²SCAN+rVV10 relaxation, 2 runs (6 atoms): 11 s (256 k-points, 2 steps) and 13 s (75 k-points, 7 steps) on 4 vCPUs.", "r²SCAN+rVV10 single point with band energies, 2 runs (6 atoms, 75 k-points): 7 s (bands at 3 k-points) and 9 s (bands at 55 k-points) on 4 vCPUs.", "Together these used 3.9 vCPU-minutes."]}}